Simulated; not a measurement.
{"formula": "In8Sn3Bi2", "space_group": "C2/m", "property": "relaxed structure and formation energy", "method": {"name": "r²SCAN", "program": "dft", "known_error": "On alloys and other crystals with few anions or none in our tests, it missed measured formation enthalpies by 0.05 eV per atom and volumes by 1.5% on average. Its competing phases and elements may have used any of our builds. Put on one zero, their energies agreed within 0.13 meV per atom in nine of ten, but about one magnetic run in fifty ended in another state."}, "notes": ["A learned potential took the relaxation's first steps, and DFT finished it. No distortion of lower symmetry was looked for, except any that an order of spins or orbitals brings, so the crystal may be unstable against one.", "The hull is built from a list of measured and predicted phases of these elements, in the same method. Most of those were relaxed by a learned potential and then loosely by DFT, which in a few left the potential's cell as it was.", "Without spin–orbit coupling, which lowers free atoms of Tl, Pb, Bi and Po, the cohesive energy is too high.", "The states at the Fermi level are averaged over about 0.1 eV.", "A label such as In1 counts that element's sites, in the structure's order.", "The formation energy is relative to tetragonal In, grey Sn and rhombohedral Bi.", "Our list of phases has no other structure of this formula, so none was compared.", "r²SCAN puts grey tin, the reference for Sn, about 0.1 eV per atom too far below white tin, the metal (against the real difference in Mehl et al., arXiv:2010.07168). So a metal's formation energy can be about 0.1 eV too high for each Sn atom, as our fit to measured intermetallics also finds, with a wide scatter. That changes its energy above the hull only where elemental Sn is a competing phase."], "structure": {"cell": {"a": 18.754, "b": 6.376, "c": 6.338, "beta": 101.32}, "sites": [["In", "4i", 0.1456, 0, 0.8008], ["In", "4i", 0.4259, 0, 0.0704], ["In", "8j", 0.1463, 0.2567, 0.353], ["Sn", "2a", 0, 0, 0], ["Sn", "4h", 0, 0.2508, 0.5], ["Bi", "4i", 0.2712, 0, 0.2224]], "relaxed_in": "r²SCAN", "before_relaxation": {"source": "a calculated one from the Alexandria database", "space_group": "C2/m", "cell": {"a": 19.32, "b": 6.421, "c": 6.217, "beta": 99.74}, "sites": [["In", "4i", 0.1465, 0, 0.8103], ["In", "4i", 0.4265, 0, 0.0725], ["In", "8j", 0.1481, 0.2546, 0.3536], ["Sn", "2a", 0, 0, 0], ["Sn", "4h", 0, 0.2433, 0.5], ["Bi", "4i", 0.2734, 0, 0.2149]]}}, "values": {"formation_energy_eV_per_atom": 0.072, "energy_above_hull_meV_per_atom": 108, "cohesive_energy_eV_per_atom": 2.51, "band_gap_eV": 0.0, "states_at_fermi_level_per_eV_per_atom": 0.47, "unenhanced_sommerfeld_coefficient_mJ_per_K2_per_mol_of_atoms": 1.11, "density_g_per_cm3": 7.56, "volume_Å3_per_atom": 28.58, "magnetic_order": "none", "formation_energy_with_spin_orbit_eV_per_atom": 0.072, "band_gap_with_spin_orbit_eV": 0.0, "states_at_fermi_level_with_spin_orbit_per_eV_per_atom": 0.47, "dimensions_of_bonding": 3, "is_polar": false, "nearest_neighbours_Å": {"In–Sn": 3.07, "In–In": 3.08, "In–Bi": 3.1}, "neighbours": {"In1": "3 Bi (1 at 3.20 and 2 at 3.57 Å), 3 Sn (1 at 3.22 and 2 at 3.41 Å) and 4 In (2 at 3.28 and 2 at 3.61 Å)", "In2": "5 In (1 at 3.08, 2 at 3.16 and 2 at 3.61 Å), 4 Sn (2 at 3.22 and 2 at 3.54 Å) and 1 Bi at 3.23 Å", "In3": "2 Sn at 3.07 and 3.58 Å, 2 Bi at 3.10 and 3.23 Å and 4 In at 3.10 to 3.28 Å", "Sn1": "10 In (2 at 3.22, 4 at 3.54 and 4 at 3.58 Å) and 4 Sn at 3.55 Å", "Sn2": "6 In (2 at 3.07, 2 at 3.22 and 2 at 3.41 Å) and 4 Sn (1 at 3.18, 1 at 3.20 and 2 at 3.55 Å)", "Bi": "8 In at 3.10 to 3.57 Å"}, "lowest_mixture_of_other_formulas": [{"formula": "In", "space_group": "Cmce", "share_of_atoms": 0.462, "formation_energy_eV_per_atom": -0.019, "lies_below_the_elements_reference": true, "structure_is_by_analogy": true}, {"formula": "InBi", "space_group": "F-43m", "share_of_atoms": 0.308, "formation_energy_eV_per_atom": -0.087, "structure_is_from": "the Materials Project"}, {"formula": "Sn", "share_of_atoms": 0.231}], "energy_above_that_mixture_meV_per_atom": 108}, "notes_on_the_results": {"notes": ["The values with spin–orbit coupling rest on a further run, with no atom moved. All the others leave it out. The coupling's change in the states at the Fermi level is only rough, above all near a band's edge, since its tetrahedra aren't corrected for the bands' curvature.", "The InBi in the mixture lies 63 meV per atom below a measured form, which is in space group P4/nmm (COD 9008957).", "No lower state came from starting with parallel or opposed spins."]}, "run_times": {"relaxation_and_ground_state": ["The learned potential PET-MAD, first guess at the structure, which DFT may not use (13 atoms): 17 s on 4 vCPUs (AMD EPYC).", "r²SCAN single point, 3 runs (13 atoms): from 26 s (96 k-points, light settings) to 38 s (24 k-points, spin-polarised) on 4 vCPUs (Intel Xeon), summing to 90 s.", "r²SCAN single point, 8 runs: from 7 s (13 atoms, 96 k-points, spin-polarised, light settings) to 33 s (26 atoms, 48 k-points, spin-polarised, light settings) on 16 vCPUs, summing to 2.4 min.", "r²SCAN relaxation, 2 runs (13 atoms, 5 steps): 25 s (240 k-points) and 35 s (108 k-points) on 16 vCPUs.", "r²SCAN single point with band energies (13 atoms, 120 k-points, bands at 183 k-points): 18 s on 16 vCPUs (AMD EPYC).", "r²SCAN single point with density of states (13 atoms, 60 k-points, 480-point k-mesh for the density of states): 19 s on 16 vCPUs (Intel Xeon).", "r²SCAN+SOC single point with density of states (13 atoms, 60 k-points, 480-point k-mesh for the density of states): 94 s on 16 vCPUs (Intel Xeon).", "Together these used 96 vCPU-minutes."]}}